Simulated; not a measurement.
{"formula": "Rb4NaNp3O12", "space_group": "Im-3m", "property": "magnetic ground state among collinear orders", "method": {"name": "r²SCAN", "program": "dft", "known_error": "On compounds of Ce, Yb and the actinides in our tests, it told rightly whether a magnet has a net moment or is an antiferromagnet in 29 of 41, and gave moments to 30 of 43 that have no magnetic order."}, "notes": ["The moments are spins alone, and a site's is that within a sphere whose radius is about 0.4 of its atom's shortest bond.", "A label such as O2 counts that element's sites, in the structure's order.", "The values with spin–orbit coupling rest on a further run, with no atom moved and the spins started along c. All the others leave it out. A small change in an actinide's spin doesn't show that the coupling matters little.", "A partly filled 5f shell has several states in r²SCAN, and a calculation can end in one that is up to 0.1 eV per atom above the lowest, with another gap and another ranking of the magnetic orders.", "The moments on neptunium are the spins alone, without the orbital moment, which opposes the spin and is usually as large or larger. The real moments on neptunium, and their order, may be quite different, or they may vanish.", "r²SCAN puts the filled 5f levels of neptunium too high and the empty ones too low, so the real gap may be much wider than r²SCAN's, as it was by 1.5 to 2 eV in our tests of three dioxides.", "With spin–orbit coupling a gap in r²SCAN is usually too narrow, so it needn't be nearer the real one than the gap without."], "caution": "Some of these results are doubtful; see the notes after them.", "structure": {"cell": {"a": 8.658}, "sites": [["Rb", "8c", 0.25, 0.25, 0.25], ["Na", "2a", 0, 0, 0], ["Np", "6b", 0, 0.5, 0.5], ["O", "12d", 0.25, 0, 0.5], ["O", "12e", 0.2844, 0, 0]], "relaxed_in": "r²SCAN", "starting_structure": "a calculated one from the Alexandria database"}, "values": {"magnetic_order": "antiferromagnetic", "kind_of_order_is_decided_in_this_method": true, "net_moment_μB_per_formula_unit": 0.0, "site_moments_μB": {"Np": [0.9, -0.9, 0.0], "O2": [0.04, -0.04, 0.0]}, "with_spin_orbit": {"sizes_of_spin_moments_μB": {"Np": {"from": 0.0, "to": 0.85}}}, "without_it_on_the_same_k_points": {"sizes_of_spin_moments_μB": {"Np": {"from": 0.0, "to": 0.9}}}, "list_of_orders": [{"order": "the ground state's order (spins opposed in all of the Np–Np pairs at 4.32 Å and all at 6.13 Å)", "energy_meV_per_magnetic_atom": -7.2}, {"order": "spins opposed in all of the Np–Np pairs at 4.32 Å and none at 6.13 Å", "energy_meV_per_magnetic_atom": -6.9}, {"order": "parallel spins", "energy_meV_per_magnetic_atom": 0}, {"order": "spins opposed in none of the Np–Np pairs at 4.32 Å and all at 6.13 Å", "energy_meV_per_magnetic_atom": 0.1}]}, "ground_state": {"method": "r²SCAN", "program": "dft", "energy_above_hull_meV_per_atom": 0}, "notes_on_the_results": {"notes": ["By their coarse meshes of k-points, the list's energies can be several meV off.", "Spins are opposed in all of the Np–Np pairs at 4.33 Å and in all at 6.12 Å. The spins form alternating (110) layers, 3.1 Å apart. The pairs that O bridges at over 140° are Np–O–Np at 4.33 Å (180°), all opposed.", "This is the lowest state found from 19 collinear starts. The list's distances and energies, per magnetic atom, are from rougher runs with fewer k-points, on one structure close to the final one. With the two compared states relaxed and with the full k-points, this state lies 7.2 meV per magnetic atom below parallel spins. The atoms that count as magnetic here are 2/3 of the Np.", "The starting structure's symmetry leaves electrons in a partly filled degenerate level, so strains that split it were tried too, and led to this state. Parallel spins weren't found with the same distortion, so the small difference between the two may hold more than a coupling of the spins.", "Spin–orbit coupling, which the search of orders leaves out, splits an f shell's levels by itself, so the real crystal may gain nothing by distorting.", "A distortion to a lower symmetry shifts atoms by up to 0.07 Å, which is averaged out in the structure that is given. Before that averaging, 1/3 of Np has 6 O (2 at 1.87 and 4 at 2.10 Å) and 2/3 has 6 O (2 at 1.87, 2 at 2.16 and 2 at 2.23 Å)."]}}